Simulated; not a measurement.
{"conductor": "RuSi (CsCl type)", "space_group": "Pm-3m (221)", "shape": "a free-standing (100) film with both faces ending in Si", "atoms_in_the_bare_cut's_repeat": "Ru6Si7", "nominal_thickness_nm_at_r²SCAN's_lattice": 1.9, "series": ["The (100) films of RuSi (CsCl type) with both faces ending in Si", "Conductors' bare films of about 1.8 nm in thickness"], "about": "The ballistic conductance counts the channels that are open along the current, with the atoms at rest. It's the most that this perfect periodic structure could pass, with ideal contacts, and isn't a resistivity: a real line conducts far less once it's longer than a mean free path, and roughness can scatter its surface's states most.", "method": "Plane-wave PAW DFT in VASP, in r²SCAN, PBEsol, RPBE and PBEsol+SOC, at 450 eV, with the datasets Si and Ru_pv, about 15 Å of vacuum and no dipole correction. The structure is r²SCAN's, and in PBEsol and RPBE it's scaled evenly to that method's own bulk volume, without being relaxed again. PBEsol+SOC adds spin–orbit coupling to PBEsol's converged potential, without further self-consistency. The self-consistent run, which gives the work function, has a Gaussian smearing of 0.06 eV, and k-points that span 60 Å or more. In its fixed potential we took the bands and their slopes at 382 k-points in r²SCAN, on a mesh that is 2 times as fine near the Fermi level. Our own script then continued each level linearly across its cell of that mesh, found the chemical potential at 300 K, and averaged the number of open channels over the electrons' energies. The bulk's values are calculated likewise, along the same direction. The nominal thickness is that of a layer that holds the conductor's atoms at the bulk's mean volume for an atom. The excess energy is at 0 K, over as much of the bulk crystal as its atoms make, with the rest as diamond Si. That is a lower bound, as the conductor may form a richer compound before it can stand beside that element. 1 fΩ m² is 10⁻¹⁵ Ω m², and one quantum is 77.5 µS.", "structure_found_by": "It's a flat cut through the crystal. It keeps r²SCAN's bulk lattice along its plane, in the shortest repeat. PBEsol relaxed all its atoms, both as cut and from a shaken start with no symmetry. The shaken one ended no lower, to within 6 meV, so r²SCAN then relaxed the other. Longer repeats and other packings weren't searched, so it needn't be the lowest form, and a real film might reconstruct or break up. r²SCAN's relaxation has 0.1 eV of smearing, and k-points that span 40 Å or more. With those it also tried a start with parallel moments and one with mixed signs. No moment of 0.1 μB stayed that lowers the cell by 3 meV, so the final runs start with no spin.", "tests": "Our sums gave free electrons' exact conductance within 1% in one, two and three dimensions, but they can miscount at a node or a small gap, usually upwards, unless the mesh there is very fine. Several metals' bulk conductances are within about 1% of those that a second code, our DFT code, gave by another method, and CoSi's and CuAl2's within 3%. A finer mesh moved most tested bulks' by at most about 1%. In seven films, of Cu, Ru, Mo, NiAl, MoP, CoSi and NbAs, a cutoff of 600 eV, 5 Å more vacuum, denser k-points or a finer mesh for the bands moved r²SCAN's conductance by at most 1.1%, its excess energy by 0.4% and its work function by 0.03 eV (0.7%). ", "lab_check": "The conductance hasn't been checked against measurements. The work functions missed our check, on 24 clean faces of ten elements, in films of 1.5 nm or more, against Derry, Kern and Worth's recommended values (as arXiv:1902.07811 quotes them). On average r²SCAN's were 0.28 eV (5.9%) off, PBEsol's 0.20 eV (4.2%) and RPBE's 0.41 eV (8.7%), mostly too low, where our mark was 5%. Their changes between faces were 38 to 43% off, against a mark of 35%, though about 89% had the right sign.", "results": {"r²SCAN": {"ballistic_conductance_along": {"[010]": {"in_quanta_of_2e2_over_h_per_nm_of_width": 15.7, "per_area_of_the_cross_section_per_fOhm_m2": 0.643, "the_bulk's_per_fOhm_m2": 0.433, "over_the_bulk's": 1.48, "quanta_with_the_chemical_potential_shifted_by_eV": {"-0.2": 14.1, "-0.1": 15.4, "+0.1": 14.7, "+0.2": 12.5}, "conductivity_over_the_bulk's_if_all_states_had_one_lifetime": 0.766}, "[011]": {"in_quanta_of_2e2_over_h_per_nm_of_width": 15.1, "per_area_of_the_cross_section_per_fOhm_m2": 0.617, "the_bulk's_per_fOhm_m2": 0.431, "over_the_bulk's": 1.43, "quanta_with_the_chemical_potential_shifted_by_eV": {"-0.2": 13.8, "-0.1": 14.6, "+0.1": 14.2, "+0.2": 11.9}, "conductivity_over_the_bulk's_if_all_states_had_one_lifetime": 0.766}}, "density_of_states_at_the_chemical_potential_per_eV_and_atom_of_the_conductor": 0.393, "the_bulk's_density_of_states": 0.118, "work_function_eV": 5.55, "excess_energy_eV_per_atom": 0.189, "excess_energy_per_nominal_surface_J_m2": 2.32}, "PBEsol": {"lengths_scaled_by": 0.9982, "ballistic_conductance_along": {"[010]": {"in_quanta_of_2e2_over_h_per_nm_of_width": 16.1, "per_area_of_the_cross_section_per_fOhm_m2": 0.66, "the_bulk's_per_fOhm_m2": 0.455, "over_the_bulk's": 1.45, "quanta_with_the_chemical_potential_shifted_by_eV": {"-0.2": 14.4, "-0.1": 16.1, "+0.1": 14.7, "+0.2": 12.7}, "conductivity_over_the_bulk's_if_all_states_had_one_lifetime": 0.771}, "[011]": {"in_quanta_of_2e2_over_h_per_nm_of_width": 15.5, "per_area_of_the_cross_section_per_fOhm_m2": 0.634, "the_bulk's_per_fOhm_m2": 0.451, "over_the_bulk's": 1.4, "quanta_with_the_chemical_potential_shifted_by_eV": {"-0.2": 14.3, "-0.1": 15.3, "+0.1": 14.3, "+0.2": 12.2}, "conductivity_over_the_bulk's_if_all_states_had_one_lifetime": 0.771}}, "density_of_states_at_the_chemical_potential_per_eV_and_atom_of_the_conductor": 0.405, "the_bulk's_density_of_states": 0.129, "work_function_eV": 5.43, "excess_energy_eV_per_atom": 0.178, "excess_energy_per_nominal_surface_J_m2": 2.19}, "RPBE": {"lengths_scaled_by": 1.011, "ballistic_conductance_along": {"[010]": {"in_quanta_of_2e2_over_h_per_nm_of_width": 16.2, "per_area_of_the_cross_section_per_fOhm_m2": 0.656, "the_bulk's_per_fOhm_m2": 0.444, "over_the_bulk's": 1.48, "quanta_with_the_chemical_potential_shifted_by_eV": {"-0.2": 14.3, "-0.1": 16.0, "+0.1": 14.6, "+0.2": 12.6}, "conductivity_over_the_bulk's_if_all_states_had_one_lifetime": 0.802}, "[011]": {"in_quanta_of_2e2_over_h_per_nm_of_width": 15.5, "per_area_of_the_cross_section_per_fOhm_m2": 0.626, "the_bulk's_per_fOhm_m2": 0.441, "over_the_bulk's": 1.42, "quanta_with_the_chemical_potential_shifted_by_eV": {"-0.2": 14.3, "-0.1": 15.3, "+0.1": 14.1, "+0.2": 12.1}, "conductivity_over_the_bulk's_if_all_states_had_one_lifetime": 0.802}}, "density_of_states_at_the_chemical_potential_per_eV_and_atom_of_the_conductor": 0.428, "the_bulk's_density_of_states": 0.135, "work_function_eV": 5.27, "excess_energy_eV_per_atom": 0.159, "excess_energy_per_nominal_surface_J_m2": 1.91}, "PBEsol+SOC": {"lengths_scaled_by": 0.9982, "ballistic_conductance_along": {"[010]": {"in_quanta_of_2e2_over_h_per_nm_of_width": 16.0, "per_area_of_the_cross_section_per_fOhm_m2": 0.655, "the_bulk's_per_fOhm_m2": 0.439, "over_the_bulk's": 1.49, "quanta_with_the_chemical_potential_shifted_by_eV": {"-0.2": 14.1, "-0.1": 16.0, "+0.1": 14.4, "+0.2": 12.7}, "conductivity_over_the_bulk's_if_all_states_had_one_lifetime": 0.788}, "[011]": {"in_quanta_of_2e2_over_h_per_nm_of_width": 15.2, "per_area_of_the_cross_section_per_fOhm_m2": 0.623, "the_bulk's_per_fOhm_m2": 0.431, "over_the_bulk's": 1.45, "quanta_with_the_chemical_potential_shifted_by_eV": {"-0.2": 13.8, "-0.1": 15.1, "+0.1": 13.9, "+0.2": 12.0}, "conductivity_over_the_bulk's_if_all_states_had_one_lifetime": 0.788}}, "density_of_states_at_the_chemical_potential_per_eV_and_atom_of_the_conductor": 0.407, "the_bulk's_density_of_states": 0.129}}, "agreement_on_the_conductance_per_area": {"[010]": {"range_across_methods_as_percent_of_their_mean": 2, "it_is": "above the bulk's in every method"}, "[011]": {"range_across_methods_as_percent_of_their_mean": 3, "it_is": "above the bulk's in every method"}}, "inside_the_film": {"about": "In r²SCAN. The shares of the conductance along [010] weigh each state by its projections on the atoms' spheres, which favour d orbitals.", "layers": 13, "spacings_of_the_top_layers_in_the_bulk_and_here_A": [[1.458, 1.553], [1.458, 1.39], [1.458, 1.512]], "percent_of_the_conductance_by_layer_from_the_top": [["Si", 11.3], ["Ru", 17.5], ["Si", 2.7], ["Ru", 8.6], ["Si", 3.1], ["Ru", 5.7], ["Si", 2.5], ["Ru", 5.7], ["Si", 3.1], ["Ru", 8.6], ["Si", 2.7], ["Ru", 17.5], ["Si", 11.3]]}, "structure_in_r²SCAN": {"repeat_A": [[2.9158, 0.0, 0.0], [0.0, 2.9158, 0.0]], "currents'_directions": {"[010]": [1.0, 0.0, 0.0], "[011]": [0.707, 0.707, 0.0]}, "atoms_A": [["Si", 1.458, 1.458, 7.437], ["Ru", 2.916, 2.916, 8.99], ["Si", 1.458, 1.458, 10.379], ["Ru", 2.916, 2.916, 11.891], ["Si", 1.458, 1.458, 13.324], ["Ru", 2.916, 2.916, 14.797], ["Si", 1.458, 1.458, 16.25], ["Ru", 2.916, 2.916, 17.703], ["Si", 1.458, 1.458, 19.176], ["Ru", 2.916, 2.916, 20.609], ["Si", 1.458, 1.458, 22.121], ["Ru", 2.916, 2.916, 23.51], ["Si", 1.458, 1.458, 25.063]]}, "run_times": ["r²SCAN relaxation of a bulk crystal, in VASP, 4 runs (2 atoms): 12 to 34 s each on 16 vCPUs (AMD EPYC, Intel Xeon).", "r²SCAN bands of a bulk crystal, in VASP (2 atoms): 191 s on 16 vCPUs (AMD EPYC).", "PBEsol relaxation of a bulk crystal, in VASP, 4 runs (2 atoms): 5 to 14 s each on 16 vCPUs (Intel Xeon).", "PBEsol bands of a bulk crystal, in VASP (2 atoms): 105 s on 16 vCPUs (Intel Xeon).", "RPBE relaxation of a bulk crystal, in VASP, 4 runs (2 atoms): 9 to 12 s each on 16 vCPUs (AMD EPYC, Intel Xeon).", "RPBE bands of a bulk crystal, in VASP (2 atoms): 84 s on 16 vCPUs (Intel Xeon).", "PBEsol bands with spin–orbit coupling of a bulk crystal, in VASP (2 atoms): 659 s on 16 vCPUs (AMD EPYC).", "PBEsol relaxation of a film, in VASP, 2 runs (13 atoms): 173 to 851 s each on 16 vCPUs (AMD EPYC).", "r²SCAN relaxation of a film, in VASP (13 atoms): 426 s on 16 vCPUs (Intel Xeon).", "r²SCAN single point of a film, in VASP, 2 runs (13 atoms): 1,651 to 1,883 s each on 16 vCPUs (AMD EPYC).", "r²SCAN bands of a film, in VASP (13 atoms): 2,209 s on 16 vCPUs (AMD EPYC).", "r²SCAN single point of a bulk crystal, in VASP, 2 runs (2 atoms): 27 to 73 s each on 16 vCPUs (AMD EPYC).", "PBEsol bands of a film, in VASP (13 atoms): 899 s on 16 vCPUs (AMD EPYC).", "PBEsol single point of a bulk crystal, in VASP, 2 runs (2 atoms): 9 to 26 s each on 16 vCPUs (AMD EPYC, Intel Xeon).", "RPBE bands of a film, in VASP (13 atoms): 1,094 s on 16 vCPUs (AMD EPYC).", "RPBE single point of a bulk crystal, in VASP, 2 runs (2 atoms): 9 to 21 s each on 16 vCPUs (AMD EPYC).", "PBEsol bands with spin–orbit coupling of a film, in VASP (13 atoms): 4,509 s on 16 vCPUs (AMD EPYC)."]}